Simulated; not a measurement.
{"material": "amorphous Si₈₁Al₁₃B₆ oxide", "nominal_atomic_percent": {"Al": 4.48, "B": 2.07, "O": 65.58, "Si": 27.88}, "how_its_cells_were_made": "The learned potential PET-MAD-S 1.6 cooled 6 melts of about 99 atoms (starting temperature 4300 to 4500 K) at 120 K/ps, with its pressure corrected to DFT's, to 45% of their starting temperature, and then to 300 K in a few ps. VASP, in r²SCAN+rVV10 without spin, then relaxed each glass's atoms and volume at 0 K. Springs kept the hot anions from pairing. So fast a quench leaves more disorder than a real glass has, and the composition may really crystallise or unmix.", "cell": "Number 2 of 6. One cell's values scatter about the glass's.", "atoms_in_the_cell": {"Al": 4, "B": 2, "O": 65, "Si": 28}, "structure": {"method": "A learned potential's quench, last relaxed in r²SCAN+rVV10 by our DFT code.", "cubic_cell_side_angstrom": 11.494, "positions_angstrom": {"Al": [[1.34, 3.74, 0.89], [8.32, 10.34, 4.16], [6.36, 4.69, 9.66], [3.97, 6.11, 4.86]], "B": [[0.27, 9.13, 6.18], [4.09, 6.04, 10.57]], "O": [[9.12, 0.02, 5.61], [11.08, 1.17, 4.35], [7.68, 11.04, 7.76], [2.66, 8.92, 3.5], [9.11, 7.56, 8.36], [6.89, 3.71, 10.97], [4.82, 1.96, 1.18], [1.48, 2.98, 4.55], [5.64, 10.72, 9.4], [5.71, 1.99, 3.64], [2.43, 4.46, 2.02], [1.2, 8.5, 11.04], [10.05, 6.85, 5.99], [6.93, 3.69, 8.31], [3.4, 7.19, 10.17], [3.71, 7.66, 5.52], [5.07, 4.28, 2.41], [9.67, 11.07, 0.21], [7.26, 6.18, 9.59], [10.12, 6.59, 3.44], [9.1, 4.65, 0.61], [0.55, 4.24, 6.57], [8.86, 8.79, 4.65], [2.53, 2.85, 11.48], [9.2, 10.7, 2.75], [7.57, 4.09, 5.76], [4.7, 5.22, 9.73], [7.1, 6.42, 6.97], [0.86, 5.56, 4.32], [11.06, 3.18, 8.63], [3.25, 9.83, 10.13], [10.01, 0.86, 9.41], [10.63, 8.89, 1.31], [3.94, 0.87, 10.48], [3.64, 6.52, 2.93], [8.84, 2.04, 7.38], [11.14, 1.01, 7.02], [2.49, 0.59, 1.18], [11.28, 6.1, 8.2], [6.74, 11.04, 4.26], [0.13, 1.22, 11.4], [9.41, 4.55, 7.44], [3.01, 4.89, 5.57], [6.81, 8.57, 8.47], [6.86, 1.44, 5.98], [11.4, 4.97, 1.88], [11.49, 10.33, 5.56], [9.06, 2.14, 0.01], [0.16, 4.19, 11.15], [2.9, 10.14, 5.87], [0.17, 11.14, 2.0], [1.15, 8.3, 5.59], [5.42, 10.08, 6.85], [4.11, 5.82, 0.45], [5.53, 5.52, 4.96], [4.5, 0.58, 5.46], [1.25, 7.36, 1.86], [10.79, 6.69, 0.06], [7.88, 6.38, 4.48], [3.56, 11.48, 8.01], [3.4, 8.51, 0.99], [10.56, 3.75, 3.86], [7.32, 2.94, 1.85], [11.15, 8.76, 7.35], [0.63, 2.29, 2.15]], "Si": [[7.54, 7.14, 8.37], [10.05, 0.99, 11.04], [2.83, 8.5, 10.93], [11.01, 4.57, 7.74], [5.92, 0.85, 4.74], [10.39, 1.8, 8.2], [4.08, 10.97, 6.56], [10.62, 5.13, 0.43], [9.22, 7.23, 4.64], [2.64, 8.74, 5.12], [10.24, 10.42, 1.6], [0.92, 0.86, 1.28], [5.74, 2.8, 2.24], [10.79, 0.25, 5.63], [2.74, 7.85, 2.3], [3.49, 1.63, 0.33], [11.05, 5.29, 3.42], [4.07, 11.09, 9.53], [6.4, 10.06, 8.14], [8.03, 0.69, 6.71], [8.06, 3.7, 7.24], [1.54, 4.43, 5.3], [0.16, 2.55, 3.74], [3.84, 5.16, 1.87], [8.07, 3.38, 0.46], [6.97, 5.61, 5.56], [10.42, 7.31, 7.5], [0.21, 7.87, 0.69]]}}, "density": {"method": "The volume that VASP's r²SCAN+rVV10 gave after the learned potential's quench.", "known_error": "It was 4% from the measured density (root mean square) in 45 oxide glasses and dense films.", "g_per_cm3": 2.14}, "thermal_conductivity": {"method": "Calculated by the harmonic theory of Allen and Feldman, in r²SCAN+rVV10 without spin, by our plane-wave PAW DFT code. That relaxed the cell's atoms again at its volume, to 0.003 eV/Å, and found its force constants by perturbation theory, at 500 eV and Γ. They were interpolated to 4×4×4 wavevectors, with the long-ranged forces of the Born charges. A mode's diffusivity sums its couplings to the others by the heat flux, and we gave that sum's delta function a Gaussian's standard deviation of 1.5 meV, which is four spacings of the lower half of the modes. The modes have Bose–Einstein statistics, and the structure is frozen at every temperature. Anharmonicity, the long free paths of sound waves, any electrons' heat and a film's interfaces are left out.", "known_error": "It usually reads low, and it failed its check on films. For about 55 bulk oxide glasses at room temperature, it gave a median 0.8 of the measured value, and 0.65 to 1.1 for eight in ten. About a quarter of those were measured as diffusivities, which we multiplied by our own heat capacities. For 19 oxide and nitride films the median was 0.8 too, but that range was 0.5 to 1.6, and it predicted the changes between one laboratory's films no better than assuming none. In–Zn and In–Ga–Zn oxides read 0.45 to 0.75, and no oxide of Hf or Zr could be checked. Other temperatures are nearly unchecked, and the cold values can be much lower still, as Si₃N₄'s was at 100 K.", "at_300_k_w_per_m_k": 0.861, "along_x_y_and_z_at_300_k_w_per_m_k": [0.845, 0.986, 0.75], "by_temperature_w_per_m_k": {"100 K": 0.444, "150 K": 0.604, "200 K": 0.716, "250 K": 0.798, "300 K": 0.861, "400 K": 0.948, "500 K": 1.0, "600 K": 1.04}}, "dielectric_response": {"method": "Perturbation theory in r²SCAN+rVV10 by our DFT code, on a shifted 2×2×2 mesh, with the ions' part from the harmonic modes at Γ. One soft mode can dominate that part in a cell.", "known_error": "These weren't themselves checked against measurements. In 356 oxide cells both constants were a median 2% above those of a method in VASP, whose static constant erred by about 25% against measured oxides. That one was 1.6 to 1.8 times too high for five of nine films with much La or Zr, and only 0.4 to 0.6 of the four highest measured constants, those of Nb₂O₅, SrTa₂O₆, LaLuO₃ and a bismuth borate.", "electronic_dielectric_constant": 2.11, "static_dielectric_constant": 4.04, "mean_born_charges_e": {"Al": 2.67, "B": 2.23, "O": -1.58, "Si": 3.14}}, "run_times": ["r²SCAN+rVV10 relaxation, perturbation theory with a field and Allen–Feldman sums in our DFT code (99 atoms): 516 s on 16 vCPUs (AMD EPYC)."]}